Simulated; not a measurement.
{"formula": "SiC", "space_group": "F-43m", "property": "surface energy and band edges", "of": {"face": "(1 1 1)", "terminations": ["C, with Si at 0.63 Å beneath it as cut", "Si, with C at 0.63 Å beneath it as cut"]}, "method": {"name": "r²SCAN on a slab", "program": "dft"}, "notes": ["The cut breaks 12.2 Si–C (1.89 Å) bonds per nm², for the two new faces together.", "The slab's two sides differ, so its energy and stress are their means, and any pair of numbers is in the order of the terminations.", "The slab is bare and stoichiometric. A learned potential (PET-OMat) chose its cut.", "The remaining notes are on the crystal's structure and ground state.", "The gap in r²SCAN is typically 20 to 30% too narrow, by our tests."], "caution": "Some of these results are doubtful; see the notes after them.", "structure": {"cell": {"a": 4.356}, "sites": [["Si", "4a", 0, 0, 0], ["C", "4c", 0.25, 0.25, 0.25]], "relaxed_in": "r²SCAN", "starting_structure": "a measured one from the Crystallography Open Database", "slab": {"atoms": 16, "thickness_A": 20.1, "surface_cell": {"a": 3.08, "b": 3.08, "gamma": 120.0}}}, "values": {"mean_surface_energy_J_per_m2": null, "ionisation_energy_eV": null, "electron_affinity_eV": null}, "ground_state": {"method": "r²SCAN", "program": "dft", "energy_above_hull_meV_per_atom": 0, "magnetic_order": "none"}, "notes_on_the_results": {"notes": ["As cut, the slab has an electric field inside, from a polar cut or from charge that passes between its sides, and it wasn't relaxed. Another termination of this face needn't have one. Such a field tilts a slab's levels, and makes its energy depend on its thickness. So its figures are unreliable, and none is given as a value.", "The remaining notes are on the crystal's structure and ground state.", "One structure of this formula that might lie lower, SiC (space group R3m, with 98 atoms in its primitive cell), went uncalculated, so the energy above the hull may be too low."], "on_the_method": {"known_error": "None applies, since it gives no value."}}, "run_times": {"this_property": ["The learned potential PET-OMat, first guess at the structure, which DFT may not use (2 atoms): 10 s on 4 vCPUs (Intel Xeon).", "The learned potential PET-OMat, screening and relaxations of candidate slabs, 4 runs (at most 128 atoms): from 28 s (1 face) to 92 s (7 faces) on 16 vCPUs, summing to 3.9 min.", "r²SCAN relaxation in a fixed cell (20 atoms, 24 k-points, cell with vacuum, 4 steps): 28 s on 4 vCPUs (AMD EPYC).", "r²SCAN relaxation in a fixed cell, 4 runs (cell with vacuum): from 61 s (28 atoms, 18 k-points, 7 steps) to 3.2 min (40 atoms, 72 k-points, 5 steps) on 16 vCPUs, summing to 6.7 min.", "r²SCAN single point, 13 runs: from 1 s (2 atoms, 490 k-points) to 1.9 min (40 atoms, 28 k-points, cell with vacuum) on 4 vCPUs, summing to 5.6 min.", "r²SCAN single point, 6 runs: from 14 s (4 atoms, 4,950 k-points) to 3.4 min (64 atoms, 99 k-points, cell with vacuum) on 16 vCPUs, summing to 7.2 min.", "r²SCAN single point with band energies, 2 runs (cell with vacuum): 41 s (28 atoms, 70 k-points, bands at 44 k-points) and 1.7 min (40 atoms, 162 k-points, bands at 28 k-points) on 16 vCPUs.", "r²SCAN single point with band energies, 2 runs (2 atoms, bands at 1 k-point): 1 s (432 k-points) and 1 s (7×7×7 k-mesh) on 4 vCPUs (AMD EPYC).", "HSE06 single point with band energies (2 atoms, 432 k-points, bands at 1 k-point): 9 s on 16 vCPUs (Intel Xeon).", "HSE06 single point, 2 runs (cell with vacuum): 72 s (20 atoms, 24 k-points) and 4.0 min (28 atoms, 28 k-points) on 16 vCPUs.", "Together these used 7.2 vCPU-hours.", "These runs were for 4 cuts of its faces together."]}}